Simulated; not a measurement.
{"formula": "SbO(AsO4)", "space_group": "P2_12_12_1", "property": "electronic permittivity and Born charges", "method": {"name": "HSE06 perturbation theory, with the ions held, on the structure from r²SCAN", "program": "dft", "known_error": "In our tests of HSE06 on 19 crystals without moments, the electronic permittivity was typically 2% from the measured one, and at worst 35% too low."}, "notes": ["The indices and the reflectance, at normal incidence, hold well below the gap and above the vibrations, and the polarisability is by Clausius and Mossotti's relation. A single permittivity is a mean over directions, and the single index and the reflectance follow from the mean electronic permittivity. The principal indices are listed lowest first, and the birefringence is their spread.", "Tensors have x along a and y in the plane of a and b, and a Born tensor is that of the atom at its site's listed position, with a row for each direction of the field. An element's sites are numbered in the structure's order.", "The structure's stability wasn't tested in HSE06.", "The values leave out spin–orbit coupling.", "The remaining notes are on the crystal's structure and ground state.", "The gap in r²SCAN is typically 20 to 30% too narrow, by our tests."], "caution": "The crystal's structure or ground state is in some doubt; see the notes after the results.", "structure": {"cell": {"a": 4.923, "b": 8.789, "c": 9.215}, "sites": [["Sb", "4a", 0.1171, 0.152, 0.3972], ["As", "4a", 0.1069, 0.5291, 0.7879], ["O", "4a", 0.0503, 0.5011, 0.9675], ["O", "4a", 0.0797, 0.8243, 0.0283], ["O", "4a", 0.1778, 0.6123, 0.2454], ["O", "4a", 0.1869, 0.0201, 0.8061], ["O", "4a", 0.2226, 0.706, 0.7494]], "relaxed_in": "r²SCAN", "starting_structure": "a calculated one from the Materials Project"}, "values": {"electronic_permittivity": 3.0, "refractive_index": 1.73, "principal_refractive_indices": [1.715, 1.721, 1.763], "birefringence": 0.048, "reflectance_below_the_gap": 0.072, "electronic_polarisability_Å3_per_formula_unit": 9.53, "electronic_permittivity_tensor": [[3.11, 0, 0], [0, 2.94, 0], [0, 0, 2.96]], "born_charges_e": [{"site": "Sb", "mean": 5.01, "tensor": [[5.52, -0.47, -0.2], [0.98, 4.6, 0.33], [-0.3, 0.23, 4.91]]}, {"site": "As", "mean": 3.84, "tensor": [[3.94, -0.14, -0.22], [0.53, 3.75, 1.08], [0.15, 1.13, 3.83]]}, {"site": "O1", "mean": -1.73, "tensor": [[-1.3, 0.13, 0.58], [0.18, -1.25, -0.57], [0.49, -0.51, -2.65]]}, {"site": "O2", "mean": -1.77, "tensor": [[-2.25, -0.49, 0.61], [-0.36, -1.48, 0.26], [0.5, 0.24, -1.58]]}, {"site": "O3", "mean": -1.83, "tensor": [[-2.3, 0.77, -0.75], [0.75, -1.62, 0.67], [-0.82, 0.74, -1.57]]}, {"site": "O4", "mean": -1.8, "tensor": [[-2.24, 0.56, -0.75], [0.71, -1.52, 0.76], [-0.9, 0.69, -1.64]]}, {"site": "O5", "mean": -1.72, "tensor": [[-1.37, -0.55, -0.16], [-0.67, -2.48, -0.45], [-0.27, -0.57, -1.3]]}]}, "ground_state": {"method": "r²SCAN", "program": "dft", "energy_above_hull_meV_per_atom": 0, "magnetic_order": "none"}, "notes_on_the_results": {"notes": ["The remaining notes are on the crystal's structure and ground state.", "Only estimates put some other structures of this formula higher, so one may still be lower. They rest partly on a stored DFT result in the DFT code's r²SCAN+rVV10, shifted by a fit to the scale of the DFT code's r²SCAN, and partly on a structure that a learned potential relaxed, and DFT didn't."]}, "run_times": {"this_property": ["HSE06 single point (28 atoms, 12 k-points): 39 s on 16 vCPUs (AMD EPYC).", "HSE06 DFPT permittivity and Born charges with their ground state (28 atoms, 12 k-points): 15 min on 16 vCPUs (AMD EPYC).", "Together these used 4.3 vCPU-hours."]}}